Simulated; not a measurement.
{"formula": "Hg2F5", "space_group": "P-1", "property": "relaxed structure and formation energy", "method": {"name": "r²SCAN", "program": "dft", "known_error": "On oxides and halides in our tests, it missed measured formation enthalpies by 0.07 eV per atom and volumes by 1% on average. Its competing phases and elements may have used any of our builds. Put on one zero, their energies agreed within 0.13 meV per atom in nine of ten, but about one magnetic run in fifty ended in another state."}, "notes": ["A learned potential took the relaxation's first steps, and DFT finished it. No distortion of lower symmetry was looked for, except any that an order of spins or orbitals brings, so the crystal may be unstable against one.", "The values with spin–orbit coupling rest on a further run, with no atom moved and the spins started along c. All the others leave it out.", "The hull is built from a list of measured and predicted phases of these elements, in the same method. Most of those were relaxed by a learned potential and then loosely by DFT, which in a few left the potential's cell as it was.", "A label such as Hg1 counts that element's sites, in the structure's order.", "The formation energy is relative to solid Hg and F₂ molecules.", "Our list of phases has no other structure of this formula, so none was compared.", "Its gap is called direct or indirect in the zone of the magnetic cell, which is twice as large as the crystal's primitive cell and folds its bands.", "r²SCAN can choose the wrong magnetic order, or give one to a crystal that really has none."], "caution": "Some of these results are doubtful; see the notes after them.", "values": {"formation_energy_eV_per_atom": -1.405, "energy_above_hull_meV_per_atom": 14, "cohesive_energy_eV_per_atom": 2.16, "band_gap_eV": 0.52, "gap_is_direct": true, "least_direct_gap_eV": 0.52, "density_g_per_cm3": 8.43, "volume_Å3_per_atom": 13.97, "magnetic_order": "antiferromagnetic", "kind_of_order_is_decided_in_this_method": true, "net_moment_μB_per_formula_unit": 0.0, "formation_energy_with_spin_orbit_eV_per_atom": -1.403, "band_gap_with_spin_orbit_eV": 0.47, "dimensions_of_bonding": 3, "is_polar": false, "nearest_neighbours_Å": {"Hg–F": 2.08}, "neighbours": {"Hg1": "7 F at 2.27 to 2.47 Å [1 more F at 2.82 Å]", "Hg2": "7 F (4 at 2.08 to 2.12 and 3 at 2.50 to 2.66 Å) [1 more F at 3.01 Å]", "F1": "4 Hg (2 at 2.32, 1 at 2.50 and 1 at 2.66 Å)", "F2 and F3": "3 Hg (1 at 2.09 to 2.12 and 2 at 2.35 to 2.55 Å)", "F4 and F5": "2 Hg at 2.08 to 2.28 Å (135 to 143° apart)"}, "shortest_distances_of_other_pairs_Å": {"Hg–Hg": 3.57}, "lowest_mixture_of_other_formulas": [{"formula": "HgF2", "space_group": "Fm-3m", "share_of_atoms": 0.643, "formation_energy_eV_per_atom": -1.614, "structure_is_from": "the Materials Project"}, {"formula": "HgF4", "space_group": "P2_1/c", "share_of_atoms": 0.357, "formation_energy_eV_per_atom": -1.067, "structure_is_from": "our own calculations"}], "energy_above_that_mixture_meV_per_atom": 14}, "structure": {"cell": {"a": 5.197, "b": 5.767, "c": 6.965, "alpha": 80.15, "beta": 72.25, "gamma": 89.91}, "sites": [["Hg", "2i", 0.1159, 0.4118, 0.2166], ["Hg", "2i", 0.3486, 0.1086, 0.7411], ["F", "2i", 0.0487, 0.7504, 0.0089], ["F", "2i", 0.1342, 0.3275, 0.5723], ["F", "2i", 0.2689, 0.8378, 0.5984], ["F", "2i", 0.3478, 0.0805, 0.1774], ["F", "2i", 0.524, 0.5878, 0.1799]], "relaxed_in": "r²SCAN", "before_relaxation": {"source": "a calculated one from the Alexandria database", "space_group": "P-1", "cell": {"a": 5.337, "b": 5.911, "c": 7.174, "alpha": 80.62, "beta": 71.61, "gamma": 89.35}, "sites": [["Hg", "2i", 0.11, 0.4073, 0.2225], ["Hg", "2i", 0.3551, 0.1133, 0.7389], ["F", "2i", 0.026, 0.7407, 0.0159], ["F", "2i", 0.1403, 0.335, 0.5725], ["F", "2i", 0.2643, 0.8393, 0.6042], ["F", "2i", 0.3489, 0.0889, 0.1812], ["F", "2i", 0.4951, 0.5923, 0.1855]]}}, "notes_on_the_results": {"notes": ["Through its 7 F, each Hg shares edges with 4 Hg, and corners with 6 Hg.", "Where a spin is spread over several atoms, as here, the gap in r²SCAN was typically about half of HSE06's in our tests."]}, "run_times": {"relaxation_and_ground_state": ["The learned potential PET-MAD, first guess at the structure, which DFT may not use (14 atoms): 14 s on 4 vCPUs (AMD EPYC).", "r²SCAN single point, 2 runs (14 atoms): 9 s (72 k-points, light settings) and 54 s (48 k-points, spin-polarised) on 4 vCPUs.", "r²SCAN single point, 21 runs (spin-polarised): from 5 s (14 atoms, 72 k-points, light settings) to 14 s (14 atoms, 256 k-points) on 16 vCPUs (AMD EPYC), summing to 2.6 min.", "r²SCAN relaxation, 4 runs (spin-polarised): from 15 s (14 atoms, 200 k-points, 2 steps) to 50 s (28 atoms, 120 k-points, 6 steps) on 16 vCPUs (AMD EPYC), summing to 1.9 min.", "r²SCAN single point with band energies, 3 runs (28 atoms, spin-polarised): from 19 s (36 k-points, bands at 13 k-points) to 59 s (120 k-points, bands at 203 k-points) on 16 vCPUs (AMD EPYC), summing to 1.7 min.", "r²SCAN+SOC single point with band energies (28 atoms, 36 k-points, bands at 13 k-points): 40 s on 16 vCPUs (AMD EPYC).", "Together these used 1.9 vCPU-hours."]}}